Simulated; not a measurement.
{"material": "amorphous Ti₅₄Zr₃₃Ta₁₃ oxide", "family": "amorphous high-κ oxides", "design": {"base": "Ti", "second": "Ta", "second_percent": 13, "third": "Zr", "third_percent": 33, "fourth": null, "fourth_percent": 0, "nitrogen": 0}, "nominal_atomic_percent": {"O": 67.37, "Ta": 4.24, "Ti": 17.62, "Zr": 10.77}, "method": "The learned potential PET-MAD-S 1.6 cooled 6 melts of about 101 atoms (starting temperature 3300 to 3800 K) at 73 to 230 K/ps, with its pressure corrected to DFT's, to 45% of their starting temperature, and then to 300 K in a few ps. r²SCAN+rVV10 then relaxed each glass's atoms and volume at 0 K. Springs kept the hot anions from pairing. So fast a quench leaves more disorder than a real glass has, and the composition may really crystallise or unmix. VASP then calculated the cells in r²SCAN+rVV10 at one k-point, without spin. A cell counts as relaxed if no force is over 0.15 eV/Å. A learned potential proposes how the ions follow a strain or a field, and directions in which it slides are pinned. That can leave one cell's modulus a fifth too high. The moduli are Voigt's averages, an upper bound. Neighbours are counted within 1.32 times the cation's usual distance to its three nearest anions, and their means are over the cations. The mean bond length averages each kind of bond's median. The formation energy is from the elements' crystals and molecules, whose runs had their own cutoff and k-meshes, with no correction. The electrons' responses are plain r²SCAN's. The spectrum is of independent electrons on a finer mesh, with the empty bands raised by HSE06's shift. Tauc's line is fitted where α is 30,000 to 200,000 per cm, and no gap is given where it ends well below the cells' lowest transitions. The index is at 633 nm, from ε∞ in a finite field, with that spectrum's dispersion.", "check_against_measurements": {"summary": "Against measurements on dense films and bulk glasses of oxides and oxynitrides, this method's mean error, and its root-mean-square error in a change, were: density 1% low and 5% (45 cases); Young's modulus 18% low and 21% (29 cases); index 1% high and 3% (34 cases); dielectric constant κ 3% low and 37% (76 cases); Tauc gap 13% low and 23% (31 cases, and 1 with no value). Over amorphous materials of all sorts, they were 1% high and 2% for 50 bond lengths, and 1% high and 13% for 53 coordination numbers. No formation energy or thermal conductivity was compared.", "properties": {"density": {"bar": "met", "least_change_taken_as_resolved": "12%"}, "Young's modulus": {"bar": "missed, with an error in a change of 21% (23% among films), against a bar of 11% and 64% for predicting no change", "least_change_taken_as_resolved": "26%"}, "refractive index": {"bar": "missed, with an error in a change of 4.1% among films, against a bar of 3.5% and 19% for predicting no change", "least_change_taken_as_resolved": "7%"}, "dielectric constant κ": {"bar": "missed, with an error in a change of 37% (45% among films), against a bar of 15% and 90% for predicting no change", "least_change_taken_as_resolved": "57%"}, "Tauc gap": {"bar": "missed, with an error in a change of 23%, against a bar of 9% and 39% for predicting no change", "least_change_taken_as_resolved": "26%"}, "mean bond length": {"bar": "missed, with an error in a change of 2.7% among films, against a bar of 2% and 22% for predicting no change", "least_change_taken_as_resolved": "4%"}, "mean coordination number": {"bar": "missed, with an error in a change of 13% (15% among films), against a bar of 10% and 69% for predicting no change", "least_change_taken_as_resolved": "17%"}}}, "known_limit": "In the comparison with measurements, five of nine films with much La or Zr had a calculated κ of 1.6 to 1.8 times the measured one, though two of LaLuO₃ had a third too little. So a rise in κ that comes from adding either may not be real.", "density_g_per_cm3": {"mean": 5.12, "standard_error": 0.05, "cells": 6}, "youngs_modulus_gpa": {"mean": 120.784, "standard_error": 6.101, "cells": 6}, "refractive_index": {"mean": 2.307, "standard_error": 0.018, "cells": 4}, "static_dielectric_constant": {"mean": 26.012, "standard_error": 1.231, "cells": 4}, "tauc_gap_ev": {"mean": 4.219, "standard_error": 0.071, "cells": 4}, "mean_coordination": {"mean": 5.995, "standard_error": 0.059, "cells": 6}, "mean_bond_length_angstrom": {"mean": 2.02, "standard_error": 0.004, "cells": 6}, "formation_energy_ev_per_atom": {"mean": -3.375, "standard_error": 0.006, "cells": 6}, "reuss_lower_bound_on_youngs_modulus_gpa": 109.138, "neighbours": {"O": {"Ta": {"number": 0.393, "median_distance_angstrom": 1.989}, "Ti": {"number": 1.43, "median_distance_angstrom": 1.932}, "Zr": {"number": 1.079, "median_distance_angstrom": 2.147}}, "Ta": {"O": {"number": 6.154, "median_distance_angstrom": 1.989}}, "Ti": {"O": {"number": 5.491, "median_distance_angstrom": 1.932}}, "Zr": {"O": {"number": 6.754, "median_distance_angstrom": 2.147}}}, "spectrum": {"note": "Near and below the gap it includes the defect states that so fast a quench leaves.", "photon_energy_ev": [3.2, 3.7, 4.2, 4.7, 5.2, 5.7, 6.2, 6.7, 7.2], "epsilon_2": [0.0, 0.0, 0.045, 0.859, 2.891, 4.936, 5.602, 5.907, 6.02]}, "notes_on_the_results": {"remarks": ["1 of the 6 melts showed Bragg peaks at first, and ended amorphous only when cooled again, faster.", "HSE06's highest filled and lowest empty levels at Γ, which may be a defect's, lie 4.28, 4.39, 3.96, 3.94 eV apart in the cells. It puts the six levels on each side of the gap 1.19 eV further apart, on average, than r²SCAN does.", "Tauc's line is fitted to the cells' mean r²SCAN spectrum of independent electrons, raised by that much, where α is 30,000 to 200,000 cm⁻¹. α first reaches 10,000 cm⁻¹ at 4.40 eV and 100,000 cm⁻¹ at 4.80 eV.", "The cells' own indices are 2.296, 2.261, 2.320, 2.348, and those cells' mean density is 5.128 g/cm³."]}, "run_times": ["melt and quench on the learned potential PET-MAD-S 1.6 (with VASP's single points, to correct its pressure), 6 runs (98 to 102 atoms): 4,246 to 8,741 s each on 4 vCPUs (AMD EPYC).", "r²SCAN+rVV10 relaxation in VASP, 6 runs (98 to 102 atoms): 536 to 5,317 s each on 16 vCPUs (AMD EPYC, Intel Xeon).", "r²SCAN response to a field in VASP, 4 runs (98 to 101 atoms): 1,567 to 2,897 s each on 16 vCPUs (AMD EPYC).", "r²SCAN+rVV10 force constants in VASP, 4 runs (98 to 101 atoms): 576 to 1,031 s each on 16 vCPUs (AMD EPYC).", "r²SCAN+rVV10 elastic constants in VASP, 6 runs (98 to 102 atoms): 1,124 to 2,695 s each on 16 vCPUs (AMD EPYC).", "HSE06 levels in VASP, 4 runs (98 to 101 atoms): 230 to 385 s each on 16 vCPUs (AMD EPYC, Intel Xeon).", "r²SCAN optical spectrum in VASP, 4 runs (98 to 101 atoms): 812 to 1,403 s each on 16 vCPUs (AMD EPYC)."]}